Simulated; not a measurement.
{"formula": "TmCd", "space_group": "Pm-3m", "property": "the elastic constants, and the bulk, shear and Young's moduli", "method": {"name": "small strains, starting from the crystal as relaxed in optB88-vdW", "program": "VASP 6.6.1", "run_in": "optB88-vdW", "as_run": ["VASP strained the relaxed crystal, in optB88-vdW."], "in_general": "The cell is strained slightly along each independent direction, its atoms are relaxed, and the elastic constants are read from the stresses, in the ground state's own method and magnetic order. The moduli are Hill's means for a dense polycrystal at 0 K. They say how a perfect crystal gives at first, and nothing of when it yields or breaks. Our DFT code, VASP or ABINIT gives the forces and stresses, and our own scripts fit the constants to them. Outside our DFT code they also relax the atoms, and they correct VASP's stress for its cutoff.", "caveats": ["Our PAW files hold the 4f electrons of Tm in the core, as those of a trivalent ion, so its 4f moments and levels are left out unless a method treats that shell by name."]}, "notes": ["VASP strained the relaxed crystal, in optB88-vdW."], "caution": "Some of these results are doubtful; see the notes after them.", "structure": {"cell": {"a": 3.671}, "sites": [["Tm", "1a", 0, 0, 0], ["Cd", "1b", 0.5, 0.5, 0.5]], "relaxed_in": "optB88-vdW", "starting_structure": "a measured one from the Crystallography Open Database"}, "values": {"bulk_modulus_in_GPa": 65, "shear_modulus_in_GPa": 28, "Young's_modulus_in_GPa": 73}, "notes_on_the_results": {"notes": ["Elastic constants in GPa (atoms relaxed under strains of about 2%): C₁₁ = 83.0, C₁₂ = 56.1, C₄₄ = 45.1.", "A polycrystal, by Hill's mean: bulk modulus 65.1 GPa, shear modulus 27.8 GPa, Young's modulus 73.0 GPa, Poisson's ratio 0.31. The crystal is so anisotropic that the mean is only a rough guide, since Reuss's and Voigt's bounds put the shear modulus between 23.2 and 32.4 GPa."]}, "run_times": {"this_calculation": ["The learned potential PET-OMat, finite-difference Hessian to precondition DFT's relaxation, 2 runs (2 atoms): 1 s each on 4 vCPUs (Intel Xeon).", "VASP, optB88-vdW relaxation in a fixed cell for the elastic constants, 2 runs (2 atoms, 22×22×22 k-mesh, 1 step): 2.8 min each on 16 vCPUs (Intel Xeon).", "Together these used 89 vCPU-minutes."]}}